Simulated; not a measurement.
{"formula": "Zn2InGaO5", "space_group": "Cm", "property": "orbital make-up of the electronic states", "method": {"name": "r²SCAN, with Löwdin's projections of the states", "program": "our DFT code", "known_error": "In our tests on 61 crystals, our DFT code and VASP agreed within 0.05 eV on a centre and 1 point on a share nine times in ten, but another choice of orbitals often changes a share by 10 to 60% of itself, and typically moves a centre by 0.1 eV, or by 0.3 for an early metal's d and 0.7 for a metal's p."}, "notes": ["Our DFT code projects the states on free atoms' orbitals, made orthogonal by Löwdin's method, and our own script averages over energy, so counts and shares are approximate.", "A shell's centre is the mean energy of the middle 80% of its filled states, over all its element's atoms, and its marks are the means around their 10% and 90% points. Its count includes its share of the bonds, so a formally empty shell has one too.", "What a shell has below the lowest energy that is counted, as in the 2s bands of N, O and F, is left out, so its count can be short.", "In our tests against measurement (in arXiv:1505.05245 and arXiv:2007.11150), r²SCAN put the d states of Zn and Cd 1.6 to 3.2 eV too high.", "Energies are from the valence-band top, and states are counted down to −12 eV, or −17 for Zn 3d, In 5s and Ga 4s. A shell may have gaps between its marks, so its centre is a mean and needn't be a level. Weight in a distant band can pull a mark far out, and the centre too.", "The shares of the highest filled and the lowest empty state are means over any states that are degenerate with them. Those within 0.3 eV can differ, since a flatter band nearby can outweigh that state.", "These states are calculated without spin–orbit coupling, which would split In 5p.", "The remaining notes are on the crystal's structure and ground state.", "The gap of an oxide of Zn, Cd, In or tetravalent Sn in r²SCAN is often half the real one."], "caution": "Some of these results are doubtful; see the notes after them.", "structure": {"cell": {"a": 17.254, "b": 3.294, "c": 23.09, "beta": 104.48}, "sites": [["Zn", "2a", 0, 0, 0], ["Zn", "2a", 0.0101, 0, 0.3823], ["Zn", "2a", 0.0729, 0, 0.8836], ["Zn", "2a", 0.0871, 0, 0.6122], ["Zn", "2a", 0.151, 0, 0.1157], ["Zn", "2a", 0.3331, 0, 0.0012], ["Zn", "2a", 0.3508, 0, 0.3904], ["Zn", "2a", 0.4236, 0, 0.6093], ["Zn", "2a", 0.4978, 0, 0.4991], ["Zn", "2a", 0.7397, 0, 0.8906], ["Zn", "2a", 0.8137, 0, 0.1154], ["Zn", "2a", 0.8308, 0, 0.4989], ["In", "2a", 0.0774, 0, 0.243], ["In", "2a", 0.2459, 0, 0.7528], ["In", "2a", 0.4133, 0, 0.2495], ["In", "2a", 0.581, 0, 0.7479], ["In", "2a", 0.7502, 0, 0.2532], ["In", "2a", 0.9158, 0, 0.7458], ["Ga", "2a", 0.1634, 0, 0.4987], ["Ga", "2a", 0.4022, 0, 0.8805], ["Ga", "2a", 0.4778, 0, 0.1082], ["Ga", "2a", 0.6657, 0, 0.9994], ["Ga", "2a", 0.6806, 0, 0.3809], ["Ga", "2a", 0.7607, 0, 0.617], ["O", "2a", 0.0308, 0, 0.1027], ["O", "2a", 0.0404, 0, 0.7958], ["O", "2a", 0.0614, 0, 0.5027], ["O", "2a", 0.1118, 0, 0.9985], ["O", "2a", 0.1232, 0, 0.7021], ["O", "2a", 0.1395, 0, 0.4047], ["O", "2a", 0.1781, 0, 0.2043], ["O", "2a", 0.2048, 0, 0.596], ["O", "2a", 0.3087, 0, 0.9034], ["O", "2a", 0.3203, 0, 0.2995], ["O", "2a", 0.3666, 0, 0.0969], ["O", "2a", 0.3754, 0, 0.7968], ["O", "2a", 0.3847, 0, 0.4969], ["O", "2a", 0.4499, 0, 0.0126], ["O", "2a", 0.4531, 0, 0.7006], ["O", "2a", 0.4679, 0, 0.404], ["O", "2a", 0.5065, 0, 0.196], ["O", "2a", 0.5288, 0, 0.595], ["O", "2a", 0.6321, 0, 0.9082], ["O", "2a", 0.6479, 0, 0.2978], ["O", "2a", 0.6952, 0, 0.0893], ["O", "2a", 0.7089, 0, 0.7996], ["O", "2a", 0.7139, 0, 0.5009], ["O", "2a", 0.7707, 0, 0.9937], ["O", "2a", 0.7859, 0, 0.7012], ["O", "2a", 0.7894, 0, 0.4016], ["O", "2a", 0.8417, 0, 0.2033], ["O", "2a", 0.8563, 0, 0.5968], ["O", "2a", 0.9586, 0, 0.9008], ["O", "2a", 0.9883, 0, 0.2938]], "relaxed_in": "r²SCAN", "starting_structure": "a calculated one from the Open Quantum Materials Database"}, "values": {"filled_shells": {"Zn 3d": {"electrons_per_atom": 9.9, "centre_eV": -4.56, "lower_mark_eV": -5.8, "upper_mark_eV": -2.3}, "In 5s": {"electrons_per_atom": 0.6, "centre_eV": -5.48, "lower_mark_eV": -6.4, "upper_mark_eV": -3.7}, "In 5p": {"electrons_per_atom": 0.7, "centre_eV": -3.83, "lower_mark_eV": -5.7, "upper_mark_eV": -2.2}, "Ga 4s": {"electrons_per_atom": 0.5, "centre_eV": -6.67, "lower_mark_eV": -7.5, "upper_mark_eV": -4.1}, "Ga 4p": {"electrons_per_atom": 0.8, "centre_eV": -4.66, "lower_mark_eV": -6.3, "upper_mark_eV": -2.3}, "O 2p": {"electrons_per_atom": 5.1, "centre_eV": -3.25, "lower_mark_eV": -6.0, "upper_mark_eV": -1.0}}, "shares_within_0.3_eV_of_the_valence_band_top_percent": {"O 2p": 74, "Zn 3d": 22, "the rest": 3}, "shares_within_0.3_eV_of_the_conduction_band_bottom_percent": {"In 5s": 19, "Ga 4s": 16, "O 2p": 9, "Ga 4p": 2, "In 5p": 1, "Zn 3d": 1, "the rest": 53}, "shares_of_the_highest_filled_state_percent": {"O 2p": 74, "Zn 3d": 22, "the rest": 3}, "shares_of_the_lowest_empty_state_percent": {"In 5s": 21, "Ga 4s": 17, "O 2p": 3, "Ga 4p": 1, "the rest": 58}}, "ground_state": {"method": "r²SCAN", "program": "our DFT code", "energy_above_hull_meV_per_atom": 29, "magnetic_order": "none"}, "notes_on_the_results": {"notes": ["The rest of the states lies in shells that aren't named, such as most elements' outer s, or in no orbital, as between the atoms. At the conduction-band bottom it is so large that the named shells are a poor description. Most metals' empty p shells aren't projected on, so their neighbours' counts and shares take in part of that weight.", "The remaining notes are on the crystal's structure and ground state.", "Another structure of this formula, one from the Materials Project in space group P6_3/mmc, lies 14 meV per atom below the crystal."]}, "run_times": {"this_property": ["Our DFT code, r²SCAN single point with density of states (54 atoms, 8×8×8 k-mesh, 17×17×17 k-mesh for the density of states): 89 min on 16 vCPUs (AMD EPYC)."]}}